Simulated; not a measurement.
{"formula": "TiNi9In2", "space_group": "P4/mmm", "property": "electric field gradients and quadrupole couplings", "method": {"name": "r²SCAN", "program": "our DFT code", "known_error": "In our tests on 74 crystals, none a known magnet or with a U, 83 quadrupole couplings lay typically 10% from the measured ones, but small ones can be far off, and in four salts with nearly degenerate d orbitals Fe's Mössbauer splittings were mostly 1.6 to 3 times too large."}, "notes": ["The gradients are for atoms at rest. Vzz is the tensor's principal value of largest size. A coupling is the size of eQVzz/h, for the isotope's tabulated quadrupole moment Q (Stone, IAEA, INDC(NDS)-0833, 2021). A site's number counts its element's sites in the structure's order.", "Spin–orbit coupling is left out, which can move the gradients at and beside In. In our tests it moved some heavy elements' by next to nothing, and Bi's in Bi₂Se₃ by over half.", "The gradient at Ni1, Ni2, Ni3 and Ni4 is less sure than the known error says. In our repeats of gradients over 0.3 × 10²¹ V/m² that passed our other checks, our DFT code's and VASP's sizes differed by over a quarter at 17 of 48 sites of Ni and 12 of 44 of Ir, against 4% of all others.", "The gradients are those of the magnetic state, whose order, uneven filling of the orbitals or slight distortion can give a site a gradient or an asymmetry that the structure's symmetry forbids. Where it makes a site's atoms differ, the largest is given. An NQR line leaves out the hyperfine field of that order, which would split it."], "caution": "Some of these results are doubtful; see the notes after them.", "structure": {"cell": {"a": 3.66, "c": 10.929}, "sites": [["Ti", "1a", 0, 0, 0], ["Ni", "1c", 0.5, 0.5, 0], ["Ni", "2e", 0, 0.5, 0.5], ["Ni", "2h", 0.5, 0.5, 0.3298], ["Ni", "4i", 0, 0.5, 0.1567], ["In", "2g", 0, 0, 0.3296]], "relaxed_in": "r²SCAN", "starting_structure": "a calculated one from the Alexandria database"}, "values": {"sites": {"Ti": {"Vzz_1e21_V_per_m2": 0.46, "asymmetry": 0.0, "isotope": "49Ti", "quadrupole_coupling_size_MHz": 2.73, "highest_NQR_line_MHz": 0.585}, "Ni1": {"Vzz_1e21_V_per_m2": -3.47, "asymmetry": 0.0, "isotope": "61Ni", "quadrupole_coupling_size_MHz": 13.6, "highest_NQR_line_MHz": 6.8}, "Ni2": {"Vzz_1e21_V_per_m2": -1.12, "asymmetry": 0.51, "isotope": "61Ni", "quadrupole_coupling_size_MHz": 4.4, "highest_NQR_line_MHz": 2.29}, "Ni3": {"Vzz_1e21_V_per_m2": -0.8, "asymmetry": 0.0, "isotope": "61Ni", "quadrupole_coupling_size_MHz": 3.15, "highest_NQR_line_MHz": 1.57}, "Ni4": {"Vzz_1e21_V_per_m2": -2.23, "asymmetry": 0.23, "isotope": "61Ni", "quadrupole_coupling_size_MHz": 8.74, "highest_NQR_line_MHz": 4.41}, "In": {"Vzz_1e21_V_per_m2": 0.24, "asymmetry": 0.0, "Vzz_axis": "along c", "isotope": "115In", "quadrupole_coupling_size_MHz": 4.39, "highest_NQR_line_MHz": 0.731}}}, "ground_state": {"method": "r²SCAN", "program": "our DFT code", "energy_above_hull_meV_per_atom": 42, "magnetic_order": "ferromagnetic"}, "notes_on_the_results": {"notes": ["At In, a coarser mesh of k-points changes the gradient by 9%.", "By Löwdin's projections, In's p orbital along the axis of Vzz holds 0.89 electrons, and the two across it 0.86 each on average. These counts move charge from anions to cations, so they compare only between sites with like neighbours, and to about 0.03 electron. In our tests an imbalance of under 0.2 electron followed the gradient poorly.", "At Ti, Ni1, Ni2, Ni3 and Ni4, a coarser mesh of k-points may change the gradient by up to a quarter, or by 0.04 × 10²¹ V/m² where it is small.", "The remaining notes are on the crystal's structure and ground state.", "DFT often gives a metal weak moments that the real one lacks, so this one's may not be real."]}, "run_times": {"this_property": ["Our DFT code, r²SCAN single point with electric field gradients, 2 runs (12 atoms, spin-polarised): 31 s (588 k-points) and 63 s (1,296 k-points) on 16 vCPUs (AMD EPYC).", "Our DFT code, r²SCAN single point (12 atoms, 588 k-points, spin-polarised): 50 s on 16 vCPUs (AMD EPYC).", "Together these used 38 vCPU-minutes."]}}